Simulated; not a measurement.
{"material": "amorphous In₇₃Hf₂₇ oxide", "family": "amorphous oxide semiconductors", "design": {"base": "In", "second": "Hf", "second_percent": 27, "third": null, "third_percent": 0, "fourth": null, "fourth_percent": 0}, "nominal_atomic_percent": {"Hf": 10.25, "In": 27.7, "O": 62.05}, "method": "One cell of this glass, which learned potentials quenched from the melt and DFT then relaxed. One cell's values scatter about the glass's. Springs kept the hot anions from pairing. So fast a quench leaves more disorder than a real glass has, and the composition may really crystallise or unmix. VASP then calculated the cells in r²SCAN+rVV10 at one k-point, without spin. A cell counts as relaxed if no force is over 0.15 eV/Å. A learned potential proposes how the ions follow a strain or a field, and directions in which it slides are pinned. That can leave one cell's modulus a fifth too high. The moduli are Voigt's averages, an upper bound. Neighbours are counted within 1.32 times the cation's usual distance to its three nearest anions, and their means are over the cations. The mean bond length averages each kind of bond's median. The formation energy is from the elements' crystals and molecules, whose runs had their own cutoff and k-meshes, with no correction. The electrons' responses are plain r²SCAN's. The spectrum is of independent electrons on a finer mesh, with the empty bands raised by HSE06's shift. Tauc's line is fitted where α is 30,000 to 200,000 per cm, and no gap is given where it ends well below the cells' lowest transitions. The index is at 633 nm, from ε∞ in a finite field, with that spectrum's dispersion.", "check_against_measurements": {"summary": "Against measurements on dense films and bulk glasses of oxides and oxynitrides, this method's mean error, and its root-mean-square error in a change, were: density 1% low and 5% (45 cases); Young's modulus 18% low and 21% (29 cases); index 1% high and 3% (34 cases); dielectric constant κ 3% low and 37% (76 cases); Tauc gap 13% low and 23% (31 cases, and 1 with no value). Over amorphous materials of all sorts, they were 1% high and 2% for 50 bond lengths, and 1% high and 13% for 53 coordination numbers. No formation energy or thermal conductivity was compared.", "properties": {"density": {"bar": "met", "least_change_taken_as_resolved": "12%"}, "Young's modulus": {"bar": "missed, with an error in a change of 21% (23% among films), against a bar of 11% and 64% for predicting no change", "least_change_taken_as_resolved": "26%"}, "refractive index": {"bar": "missed, with an error in a change of 4.1% among films, against a bar of 3.5% and 19% for predicting no change", "least_change_taken_as_resolved": "7%"}, "dielectric constant κ": {"bar": "missed, with an error in a change of 37% (45% among films), against a bar of 15% and 90% for predicting no change", "least_change_taken_as_resolved": "57%"}, "mean bond length": {"bar": "missed, with an error in a change of 2.7% among films, against a bar of 2% and 22% for predicting no change", "least_change_taken_as_resolved": "4%"}, "mean coordination number": {"bar": "missed, with an error in a change of 13% (15% among films), against a bar of 10% and 69% for predicting no change", "least_change_taken_as_resolved": "17%"}}}, "atoms_in_the_cell": {"Hf": 11, "In": 28, "O": 64}, "density_g_per_cm3": 7.593, "youngs_modulus_gpa": 104.898, "mean_coordination": 5.846, "mean_bond_length_angstrom": 2.151, "formation_energy_ev_per_atom": -2.36, "bulk_modulus_gpa": 92.722, "shear_modulus_gpa": 39.993, "failures": [], "structure_from_the_learned_potential": {"cubic_cell_side_angstrom": 11.101, "positions_angstrom": {"Hf": [[0.974, 8.171, 4.998], [0.39, 4.959, 3.949], [2.548, 9.822, 10.488], [0.305, 7.255, 8.129], [9.63, 7.779, 2.623], [3.608, 10.22, 5.029], [6.079, 2.207, 6.692], [9.233, 0.466, 1.108], [1.149, 9.81, 2.337], [0.999, 3.015, 1.434], [6.67, 9.707, 6.233]], "In": [[1.579, 6.788, 1.152], [3.73, 7.369, 7.674], [0.531, 4.411, 6.96], [6.741, 5.679, 2.86], [7.607, 7.936, 8.81], [3.019, 1.931, 7.542], [1.092, 10.432, 7.522], [8.552, 0.242, 8.544], [3.984, 7.139, 3.935], [8.962, 2.835, 4.26], [6.054, 0.5, 0.126], [4.161, 4.044, 1.615], [10.268, 5.685, 10.581], [9.091, 6.403, 5.518], [5.096, 6.675, 10.994], [0.956, 1.541, 4.532], [7.534, 3.563, 0.735], [3.458, 4.246, 4.829], [4.728, 10.683, 8.635], [6.282, 8.963, 2.756], [9.521, 10.552, 4.413], [8.481, 4.345, 8.36], [3.545, 1.213, 1.955], [6.534, 1.023, 3.304], [6.156, 5.893, 6.608], [10.981, 2.2, 9.562], [2.433, 4.957, 9.647], [10.503, 9.088, 10.504]], "O": [[7.712, 7.509, 2.369], [4.918, 1.698, 8.369], [5.018, 7.448, 2.105], [3.266, 5.634, 0.504], [4.239, 2.75, 6.009], [4.884, 10.644, 6.547], [7.843, 1.65, 0.159], [4.743, 5.097, 3.416], [9.872, 4.286, 5.524], [0.56, 10.144, 4.386], [9.009, 10.451, 10.536], [9.11, 2.4, 8.631], [10.751, 0.345, 8.595], [2.693, 9.005, 3.691], [6.698, 3.949, 7.347], [0.099, 8.796, 6.795], [10.028, 9.895, 2.224], [0.866, 4.999, 1.958], [2.822, 3.114, 3.041], [0.095, 6.449, 5.947], [5.499, 2.104, 1.622], [2.779, 2.693, 0.523], [7.426, 10.192, 4.421], [2.452, 8.652, 1.028], [10.387, 7.391, 0.763], [10.659, 1.754, 0.617], [7.15, 6.228, 4.832], [11.044, 3.031, 3.261], [6.903, 10.635, 1.755], [9.718, 7.589, 9.268], [8.693, 1.133, 2.961], [1.111, 8.915, 9.181], [1.587, 0.739, 2.607], [6.583, 10.717, 9.463], [7.24, 0.57, 6.882], [0.786, 10.4, 0.362], [3.988, 11.012, 0.265], [5.958, 4.923, 0.893], [10.445, 5.246, 8.383], [0.486, 3.913, 10.698], [9.856, 5.964, 3.454], [2.603, 0.155, 8.787], [0.628, 7.869, 2.91], [2.085, 6.16, 4.245], [2.666, 8.704, 6.262], [8.005, 4.002, 2.678], [1.485, 3.58, 5.365], [3.878, 8.826, 9.298], [5.21, 8.829, 4.659], [1.612, 3.185, 8.399], [9.689, 8.365, 4.622], [1.069, 6.514, 10.172], [6.74, 7.729, 10.581], [10.131, 1.237, 5.293], [1.931, 6.039, 7.767], [8.071, 6.267, 7.459], [4.328, 5.872, 9.105], [8.234, 9.408, 7.482], [6.895, 2.382, 4.815], [4.22, 6.055, 5.925], [2.212, 0.564, 6.012], [8.46, 4.766, 10.428], [4.506, 0.295, 3.631], [5.875, 8.001, 7.295]]}}, "structure_relaxed_by_dft": {"cubic_cell_side_angstrom": 11.069, "positions_angstrom": {"Hf": [[0.969, 8.145, 4.986], [0.377, 4.962, 3.963], [2.558, 9.787, 10.459], [0.293, 7.21, 8.131], [9.581, 7.781, 2.624], [3.587, 10.219, 5.003], [6.076, 2.165, 6.681], [9.144, 0.456, 1.097], [1.143, 9.804, 2.326], [0.98, 3.0, 1.45], [6.665, 9.662, 6.16]], "In": [[1.563, 6.772, 1.17], [3.692, 7.314, 7.663], [0.534, 4.371, 6.966], [6.732, 5.678, 2.861], [7.582, 7.973, 8.805], [3.063, 1.89, 7.6], [1.114, 10.38, 7.48], [8.57, 0.216, 8.481], [3.978, 7.127, 3.922], [8.922, 2.846, 4.255], [6.026, 0.522, 0.025], [4.147, 4.066, 1.616], [10.212, 5.657, 10.575], [9.055, 6.413, 5.532], [5.053, 6.69, 10.945], [0.953, 1.543, 4.546], [7.458, 3.545, 0.729], [3.464, 4.217, 4.834], [4.762, 10.523, 8.556], [6.229, 8.975, 2.682], [9.489, 10.536, 4.443], [8.451, 4.323, 8.326], [3.538, 1.227, 1.92], [6.511, 1.039, 3.258], [6.124, 5.88, 6.615], [10.93, 2.182, 9.556], [2.421, 4.908, 9.655], [10.496, 9.051, 10.489]], "O": [[7.663, 7.512, 2.366], [4.982, 1.622, 8.409], [4.965, 7.456, 2.072], [3.244, 5.641, 0.514], [4.225, 2.734, 6.045], [4.91, 10.688, 6.474], [7.805, 1.65, 0.094], [4.743, 5.084, 3.425], [9.83, 4.277, 5.534], [0.573, 10.14, 4.385], [9.004, 10.415, 10.479], [9.084, 2.376, 8.587], [10.764, 0.346, 8.553], [2.677, 8.978, 3.688], [6.674, 3.925, 7.314], [0.097, 8.744, 6.786], [10.0, 9.883, 2.216], [0.847, 4.987, 1.97], [2.803, 3.114, 3.03], [0.105, 6.412, 5.914], [5.489, 2.134, 1.583], [2.765, 2.72, 0.494], [7.398, 10.154, 4.343], [2.442, 8.636, 1.042], [10.353, 7.367, 0.782], [10.602, 1.736, 0.647], [7.112, 6.246, 4.836], [11.003, 3.028, 3.276], [6.899, 10.639, 1.674], [9.681, 7.559, 9.259], [8.663, 1.155, 2.952], [1.129, 8.873, 9.153], [1.579, 0.762, 2.599], [6.612, 10.562, 9.4], [7.267, 0.536, 6.825], [0.812, 10.397, 0.348], [3.992, 10.984, 0.254], [5.929, 4.946, 0.889], [10.408, 5.213, 8.373], [0.457, 3.892, 10.691], [9.808, 5.97, 3.466], [2.658, 0.089, 8.744], [0.609, 7.87, 2.902], [2.066, 6.185, 4.227], [2.662, 8.725, 6.272], [7.983, 3.999, 2.661], [1.486, 3.587, 5.351], [3.883, 8.713, 9.329], [5.187, 8.817, 4.635], [1.625, 3.144, 8.402], [9.685, 8.361, 4.625], [1.055, 6.486, 10.147], [6.729, 7.703, 10.572], [10.096, 1.255, 5.31], [1.918, 5.995, 7.758], [8.029, 6.264, 7.463], [4.329, 5.803, 9.075], [8.253, 9.344, 7.383], [6.842, 2.381, 4.795], [4.191, 6.033, 5.918], [2.233, 0.579, 6.001], [8.418, 4.72, 10.394], [4.495, 0.292, 3.579], [5.824, 8.029, 7.284]]}}, "run_times": ["melt and quench on the learned potential PET-MAD-S 1.6 (with VASP's single points, to correct its pressure), 6 runs (100 to 103 atoms): 2,519 to 6,101 s each on 16 vCPUs (AMD EPYC, Intel Xeon).", "r²SCAN+rVV10 relaxation in VASP, 6 runs (100 to 103 atoms): 439 to 5,132 s each on 16 vCPUs (AMD EPYC, Intel Xeon).", "r²SCAN response to a field in VASP, 4 runs (100 to 103 atoms): 1,345 to 2,693 s each on 16 vCPUs (AMD EPYC, Intel Xeon).", "r²SCAN+rVV10 force constants in VASP, 4 runs (100 to 103 atoms): 858 to 1,446 s each on 16 vCPUs (AMD EPYC, Intel Xeon).", "r²SCAN+rVV10 elastic constants in VASP, 6 runs (100 to 103 atoms): 1,173 to 2,967 s each on 16 vCPUs (AMD EPYC, Intel Xeon).", "HSE06 levels in VASP, 4 runs (100 to 103 atoms): 217 to 329 s each on 16 vCPUs (AMD EPYC, Intel Xeon).", "r²SCAN optical spectrum in VASP, 4 runs (100 to 103 atoms): 1,024 to 2,541 s each on 16 vCPUs (AMD EPYC, Intel Xeon)."]}